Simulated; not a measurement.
{"series": "Loss of I from HfI3Z as a radical, in the gas", "what_changes": "the ligand Z, which stays", "about": "These values are gathered from the members' own records, and the series may have further members that aren't given here. A pair of members is compared in the methods that have both. The methods disagree on it if two put it in opposite orders, each by more than any stated margin, and it's otherwise too close to tell if one is within that margin. Signs are counted likewise. A percentage is null where the mean size is within the margin. Agreement between methods doesn't show that they're right.", "quantities": [{"quantity": "the reaction's enthalpy at 298 K, in kJ/mol", "methods_and_checks": ["Single points, in Gaussian bases, on PBE0-D3(BJ) structures, with shared vibrational and spin–orbit terms. CCSD(T) is in a triple-zeta basis, with MP2's correction to quadruple zeta. A member may never have been made. The check that follows covers only the members that are marked as within it. On 30 measured transition metals' bond enthalpies (nearly all to F, Cl or methyl, and none of them to Zr or Hf), ωB97M-V is off by a mean of 18 kJ/mol (4.8%), and passes the marks that were set beforehand."], "members": [{"member": "Hf(MeCp)I3 (Z = MeCp, methylcyclopentadienyl)", "ωB97M-V": 325.7, "PBE0-D3(BJ)": 337.9, "r²SCAN-D4": 331.0, "ωB97M(2)": 346.2, "CCSD(T)": 344.3}, {"member": "HfI4 (Z = I)", "ωB97M-V": 336.5, "PBE0-D3(BJ)": 352.7, "r²SCAN-D4": 349.9, "ωB97M(2)": 360.2, "CCSD(T)": 358.5}], "agreement": {"margin": 4.0, "all methods": {"on_each_member's_sign": {"agree": 2, "disagree": 0}, "on_each_pair's_order": {"agree": 1, "disagree": 0}}, "PBE0-D3(BJ) against ωB97M-V": {"on_each_member's_sign": {"agree": 2, "disagree": 0}, "on_each_pair's_order": {"agree": 1, "disagree": 0}, "mean_difference": 14.2, "mean_absolute_difference_as_percent_of_the_mean_size": 4.3, "mean_absolute_difference_in_changes_between_members_as_percent_of_their_mean_size": 37.0}, "r²SCAN-D4 against ωB97M-V": {"on_each_member's_sign": {"agree": 2, "disagree": 0}, "on_each_pair's_order": {"agree": 1, "disagree": 0}, "mean_difference": 9.35, "mean_absolute_difference_as_percent_of_the_mean_size": 2.8, "mean_absolute_difference_in_changes_between_members_as_percent_of_their_mean_size": 75.0}, "ωB97M(2) against ωB97M-V": {"on_each_member's_sign": {"agree": 2, "disagree": 0}, "on_each_pair's_order": {"agree": 1, "disagree": 0}, "mean_difference": 22.1, "mean_absolute_difference_as_percent_of_the_mean_size": 6.7, "mean_absolute_difference_in_changes_between_members_as_percent_of_their_mean_size": 29.6}, "CCSD(T) against ωB97M-V": {"on_each_member's_sign": {"agree": 2, "disagree": 0}, "on_each_pair's_order": {"agree": 1, "disagree": 0}, "mean_difference": 20.3, "mean_absolute_difference_as_percent_of_the_mean_size": 6.1, "mean_absolute_difference_in_changes_between_members_as_percent_of_their_mean_size": 31.5}}}, {"quantity": "the length of the bond that breaks, in Å", "methods_and_checks": ["Relaxed in PBE0-D3(BJ), in the DFT code. On 33 measured gas-phase bond lengths, PBE0-D3(BJ) is off by a mean of 0.009 Å (0.5%), and passes the marks that were set beforehand."], "members": [{"member": "Hf(MeCp)I3 (Z = MeCp, methylcyclopentadienyl)", "PBE0-D3(BJ)": 2.713}, {"member": "HfI4 (Z = I)", "PBE0-D3(BJ)": 2.662}]}]}